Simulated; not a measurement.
{"formula": "Zr6RhP2", "space_group": "P-62m", "property": "optical response and colour of a metal", "method": {"name": "r²SCAN", "program": "dft", "known_error": "In our tests on 21 metals, its reflectance near 633 nm missed the measured one by 4 percentage points in the median, but by 19 to 28 in copper, TiN and AuAl₂, and in an earlier test by 38 in VN."}, "notes": ["The spectrum is that of independent particles, without local fields or spin–orbit coupling. The free electrons' damping isn't calculated, but taken as 0.1 eV. The transitions between bands are smeared by 0.1 eV, and their lifetimes, which would smooth peaks and dips, are left out.", "A reflectance is a flat surface's at normal incidence, and the colour is that of its mirror reflection in daylight. They and ε are means over polarisations. The film is free-standing and has that mean ε, and the sunlight is AM1.5G. The sphere is far smaller than the wavelength, and a value for a range is a mean over photon energy.", "The lowest plasmon is taken as the first energy at which ε₁ rises through zero with an ε₂ under 2, or under 5 if that zero is sharp. The strongest peak of energy loss can lie far higher. Over 8 eV ε₁ often grazes zero, so the plasmon can be many eV wide, and another zero could have counted. Its energy hasn't been tested against measurement."], "structure": {"cell": {"a": 7.437, "c": 3.599}, "sites": [["Zr", "3f", 0.4178, 0, 0], ["Zr", "3g", 0.7405, 0, 0.5], ["Rh", "1a", 0, 0, 0], ["P", "2d", "1/3", "2/3", 0.5]], "relaxed_in": "r²SCAN", "starting_structure": "a calculated one from the Open Quantum Materials Database"}, "values": {"unscreened_plasma_energy_of_free_electrons_eV": 3.27, "least_unscreened_plasma_energy_over_polarisations_eV": 2.61, "polarisation_of_plasmon_and_onset": "along c", "lowest_plasmon_eV": 17.79, "interband_onset_eV": null, "reflectance_percent": {"450 nm": 53, "550 nm": 58, "633 nm": 57, "650 nm": 59}, "permittivity_at_633_nm": {"ε1": -1.8, "ε2": 23}, "interband_ε2": {"0.5 eV": 66, "0.75 eV": 44, "1 eV": 38, "1.25 eV": 35, "1.5 eV": 34, "2 eV": 22, "3 eV": 13, "5 eV": 11}, "plasmonic_quality_−ε1/ε2_at_633_nm": 0.08, "colour_CIELAB": {"L*": 80, "a*": -1, "b*": 4, "C*": 5}, "sunlight_absorbed_by_an_opaque_piece_percent": 41, "daylight_through_a_10_nm_film_percent": 21, "width_of_hyperbolic_range_eV": 0.0, "absorption_of_a_small_sphere_in_water_um2_per_um3": {"400 to 700 nm": 15, "700 to 1350 nm": 4.0}, "mean_interband_ε2_from_800_to_2500_nm": 40}, "ground_state": {"method": "r²SCAN", "program": "dft", "energy_above_hull_meV_per_atom": 71, "magnetic_order": "none"}, "notes_on_the_results": {"notes": ["The free electrons' plasma energy is 3.27 eV (2.6 across c and 4.3 along c). The plasmon is given for light polarised along c, where the crystal conducts best. That polarisation's ε₁ first rises through zero at 3.09 eV, but with an ε₂ of 10 that is too damped to count as a plasmon. The lowest zero that is sharp, or has little loss, is the plasmon at 17.79 eV.", "For light polarised along c, the ε₂ of the transitions between bands is already over 1 at 0.3 eV, the lowest energy that is looked at, so no onset is given. A clear window, in which it stays under 1 just above the plasmon, is looked for only where the plasmon lies under 5 eV.", "At 633 nm, by axis, ε is 0.64 + 23i across c and −6.6 + 23i along c. Depending on the polarisation, it reflects 55% across c and 62% along c, a contrast of 7 points.", "The absorption of a small sphere of it in water has no strong, clear peak between 0.5 and 5 eV, but rises to 46 μm² per μm³ by 5 eV. The sphere's plasmon needs ε₁ near −3.5 and a small ε₂.", "From 0.65 eV to 1.84 eV, ε₁ is negative for one polarisation and positive for another, and that is the widest of several such stretches. But to count as hyperbolic it has to be larger in size than ε₂ in both, and no such range is 0.05 eV wide. Within that stretch it comes nearest at 1.48 eV, where ε is 8.7 + 33i across c and −9.7 + 37i along c."]}, "run_times": {"this_property": ["r²SCAN single point with independent-particle optics (9 atoms, 432 k-points, 137 bands, k·p interpolation between the k-points): 69 s on 4 vCPUs (AMD EPYC)."]}}